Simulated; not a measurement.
{"formula": "BaZrF6", "space_group": "P2_1/c", "property": "electric field gradients and quadrupole couplings", "method": {"name": "r²SCAN", "program": "dft", "known_error": "In our tests on 74 crystals, 83 quadrupole couplings of various elements lay typically 10% from the measured ones, and within 25% four times in five, though small ones can be far off."}, "notes": ["The gradients are for atoms at rest. Vzz is the tensor's principal value of largest size. A coupling is the size of eQVzz/h, for the isotope's tabulated quadrupole moment Q (Stone, IAEA, INDC(NDS)-0833, 2021). A site's number counts its element's sites in the structure's order.", "The remaining notes are on the crystal's structure and ground state.", "The gap of a halide in r²SCAN is typically 25 to 35% too narrow, by our tests."], "caution": "Some of these results are doubtful; see the notes after them.", "structure": {"cell": {"a": 6.527, "b": 9.502, "c": 9.199, "beta": 127.25}, "sites": [["Ba", "4e", 0.0892, 0.181, 0.3618], ["Zr", "4e", 0.3802, 0.5362, 0.6355], ["F", "4e", 0.0485, 0.0316, 0.8855], ["F", "4e", 0.1803, 0.719, 0.5302], ["F", "4e", 0.228, 0.04, 0.6777], ["F", "4e", 0.3371, 0.1551, 0.2106], ["F", "4e", 0.426, 0.6041, 0.8595], ["F", "4e", 0.483, 0.6234, 0.4707]], "relaxed_in": "r²SCAN", "starting_structure": "a measured one from the Crystallography Open Database"}, "values": {"sites": {"Ba": {"Vzz_1e21_V_per_m2": -6.98, "asymmetry": 0.66, "Vzz_axis": "at 17° to its shortest bond (to F)", "isotope": "137Ba", "quadrupole_coupling_size_MHz": 39.8, "highest_NQR_line_MHz": 21.3}, "Zr": {"Vzz_1e21_V_per_m2": -8.11, "asymmetry": 0.89, "isotope": "91Zr", "quadrupole_coupling_size_MHz": 34.5, "highest_NQR_line_MHz": 9.29}, "F1": {"Vzz_1e21_V_per_m2": 3.9, "asymmetry": 0.19}, "F2": {"Vzz_1e21_V_per_m2": 5.19, "asymmetry": 0.44}, "F3": {"Vzz_1e21_V_per_m2": 4.2, "asymmetry": 0.62}, "F4": {"Vzz_1e21_V_per_m2": 5.1, "asymmetry": 0.26}, "F5": {"Vzz_1e21_V_per_m2": 4.37, "asymmetry": 0.27}, "F6": {"Vzz_1e21_V_per_m2": 5.05, "asymmetry": 0.38}}}, "ground_state": {"method": "r²SCAN", "program": "dft", "energy_above_hull_meV_per_atom": 0, "magnetic_order": "none"}, "notes_on_the_results": {"notes": ["Where the asymmetry is near 1, Vzz's sign and axis say little."]}, "run_times": {"this_property": ["r²SCAN single point with electric field gradients (32 atoms, 90 k-points): 14 s on 16 vCPUs (AMD EPYC)."]}}